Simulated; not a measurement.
{"formula": "MgPd5As2", "space_group": "C2/m", "property": "plasma frequency and Fermi velocity", "method": {"name": "r²SCAN", "program": "The DFT code and BoltzTraP2 26.3.1", "known_error": "In our tests on 28 metals, its plasma frequencies missed the measured ones by 13% in the median and were mostly too high, most of all in the magnets Fe and FeSn, at 1.7 and 2.6 times the measured."}, "notes": ["BoltzTraP2 interpolated the bands from 3553 irreducible k-points. The sums over the Fermi surface are at 300 K, without spin–orbit coupling. The plasma frequency is Drude's, unscreened. All electrons are taken to have one mean free path λ, which isn't calculated. Correlations that make electrons heavier are left out."], "values": {"plasma_frequency_eV": 4.01, "rms_fermi_velocity_1e5_m_per_s": 5.06, "resistivity_times_mean_free_path_1e-16_ohm_m2": 16.5, "lowest_plasma_frequency_eV": 3.68, "highest_plasma_frequency_eV": 4.33, "resistivity_times_mean_free_path_along_best_axis_1e-16_ohm_m2": 13.8, "resistivity_times_mean_free_path_along_worst_axis_1e-16_ohm_m2": 20.6}, "structure": {"cell": {"a": 8.732, "b": 4.32, "c": 7.113, "beta": 110.17}, "sites": [["Mg", "2a", 0, 0, 0], ["Pd", "2c", 0, 0, 0.5], ["Pd", "4i", 0.2634, 0, 0.3452], ["Pd", "4i", 0.3161, 0, 0.9409], ["As", "4i", 0.4635, 0, 0.7032]], "relaxed_in": "r²SCAN", "starting_structure": "a calculated one from the Alexandria database"}, "ground_state": {"method": "r²SCAN", "program": "dft", "energy_above_hull_meV_per_atom": 102, "magnetic_order": "none"}, "notes_on_the_results": {"notes": ["The plasma frequency is 4.33 eV along b, 3.98 at 3° from a and 3.68 at 3° from the normal to the ab plane, with a root mean square of 4.01. On their own k-mesh, these sums have 0.38 states per eV and atom at the Fermi level.", "The resistivity times λ is 13.8 × 10⁻¹⁶ Ω m² along b, 16.3 at 2° from a and 20.6 at 2° from the normal to the ab plane, with a harmonic mean of 16.5."]}, "run_times": {"this_property": ["r²SCAN single point with band energies, 9 runs (8 atoms, 405 k-points): from 10 s (bands at 184 k-points) to 27 s (bands at 1,184 k-points) on 16 vCPUs (Intel Xeon), summing to 2.8 min.", "BoltzTraP2, band interpolation and Boltzmann transport, 3 runs (8 atoms, 5 bands): from 3 s (184 irreducible k-points) to 8 s (1,326 irreducible k-points) on 4 vCPUs (AMD EPYC), summing to 15 s.", "BoltzTraP2, band interpolation and Boltzmann transport (8 atoms, 5 bands, 3,553 irreducible k-points): 25 s on 32 vCPUs (AMD EPYC).", "Together these used 58 vCPU-minutes."]}}